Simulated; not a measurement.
{"formula": "Cu6Hg3As4S12", "space_group": "R3", "property": "point defect", "of": {"defect": "interstitial H"}, "method": {"name": "r²SCAN supercell at one k-point, searched from several starting structures in PBEsol, corrected for its size, and set against HSE06's band edges", "program": "VASP 6.6.1, with our DFT code for the band edges and the permittivity, and pydefect 0.10.1 for the correction", "known_error": "Hydrogen's levels were 0.07 eV from measured ones on average in eight semiconductors; formation energies were 0.5 eV off for Schottky and Frenkel pairs, nearly all in halides, and a like calculation of neutral oxygen vacancies was 0.8 eV off."}, "notes": ["H₂ is taken as no richer than at 1000 K and 1 bar, and all else is at 0 K. Steam and hydrogen's other gaseous compounds are counted only as solids at 0 K, so in a crystal that hydrogen reduces easily the true formation energy is higher.", "Only its likeliest places were calculated, so a lower one may have been missed. Only the nearest neighbours are listed, so longer bonds may be left out.", "The remaining notes are on the crystal's structure and ground state.", "r²SCAN puts Cu's and Ag's filled d levels too high, so such a compound's gap is typically 0.6 to 1.1 eV too narrow, and can close."], "caution": "Some of these results are doubtful; see the notes after them.", "structure": {"cell": {"a": 13.78, "c": 9.332}, "sites": [["Cu", "9b", 0.0347, 0.5964, 0], ["Cu", "9b", 0.0515, 0.1551, 0.6728], ["Hg", "9b", 0.109, 0.3638, 0.9971], ["As", "3a", 0, 0, 0.3093], ["As", "9b", 0.1698, 0.1164, 0.9906], ["S", "9b", 0.0386, 0.6099, 0.754], ["S", "9b", 0.0588, 0.1665, 0.4266], ["S", "9b", 0.11, 0.3448, 0.7197], ["S", "9b", 0.1933, 0.1295, 0.7486]], "relaxed_in": "r²SCAN", "starting_structure": "a measured one from the Crystallography Open Database"}, "values": {"host_band_gap_eV": 1.25, "stable_charges": [1, -1], "further_charges_may_be_stable": true, "transition_levels": [{"charges": "+1/-1", "above_valence_band_eV": 0.71, "below_conduction_band_eV": 0.54}], "formation_energy_with_fermi_level_at_valence_band_top_eV": {"+1": 0.89, "-1": 2.31}, "formation_energy_with_fermi_level_in_mid_gap_eV": 1.51, "growth_for_these_energies": {"favours_the_defect": "most", "chemical_potentials_from_elements_at_0_K_eV": {"H": -0.71}, "in_equilibrium_with": ["H₂ gas at 1000 K and 1 bar"]}}, "ground_state": {"method": "r²SCAN", "program": "our DFT code", "energy_above_hull_meV_per_atom": 29, "magnetic_order": "none"}, "notes_on_the_results": {"notes": ["Charges from +1 to −1 were calculated, in a supercell of 50 atoms whose images lie 10.1 Å apart. There, at one mean-value k-point, away from Γ, VASP relaxed twelve defect structures with PBEsol, and then, with r²SCAN, the best at each charge that the defect held. A relaxation stops, often at its first step in the second functional, once it is predicted to gain under 4 meV more in the first or 8 meV in the second, and that gain is counted. One that runs out of steps may have up to 50 meV left. The size correction (after Kumagai and Oba) uses a static permittivity of 15.3 to 15.5 by axis, from our DFT code's perturbation theory with r²SCAN. That functional gives this crystal a direct gap of only 0.53 eV, so the permittivity is a rough one, from a coarse k-mesh that avoids the points of high symmetry.", "Aligned by the mean electrostatic potential, HSE06's valence-band top lies 0.53 eV below r²SCAN's, and its conduction-band bottom 0.17 eV above r²SCAN's, whose gap is 0.54 eV with the supercell's settings. These values leave out spin–orbit coupling, which hardly changes the ground state's gap. Unless it is said below, a deep level stays put while those edges move, so its depth changes by that edge's shift.", "The level (+1/−1) is where those two charges cross, but the charge 0 may be stable between them, since the search for a trapped electron found only one that has at most a quarter of its orbital on any one atom, and whose depth this method can't give. The charge of −1 may not be stable at all, since the state at a charge of 0 may lie lower.", "At a charge of +1, it has 1 S at 1.39 Å, and one Cu atom has moved 0.8 Å away from it. At a charge of −1, it has 1 As at 1.61 Å.", "These further numbers aren't settled. A state at a charge of 0 isn't counted, since a carrier might trap itself more deeply. If it is counted, then by r²SCAN's own states, at +1, 0 and −1, the metastable (+1/0) lies 0.19 eV below the conduction-band bottom. At a charge of 0 the search for a trapped electron found one that is bound by 0.15 eV, but only 22% of it lies on its leading atom. The distortion that traps the electron costs 0.46 eV, so that its light would peak at 0.64 eV."]}, "run_times": {"this_property": ["Our DFT code, HSE06 single point with band energies (25 atoms, 28 k-points, bands at 2 k-points): 4.8 min on 16 vCPUs (AMD EPYC).", "Our DFT code, r²SCAN single point with band energies (25 atoms, 54 k-points, bands at 4 k-points): 15 s on 16 vCPUs (AMD EPYC).", "Our DFT code, r²SCAN DFPT permittivity and Born charges with their ground state (25 atoms, 3×3×3 k-mesh): 11 min on 16 vCPUs (AMD EPYC).", "Our DFT code, r²SCAN DFPT Γ-point phonons with their ground state (25 atoms, 3×3×3 k-mesh): 2.9 min on 16 vCPUs (AMD EPYC).", "pydefect, finite-size charge corrections, 16 runs: 2 to 4 s each on 4 vCPUs (AMD EPYC), summing to 44 s.", "Its runs, timed or not, include those on the perfect crystal, and any on an element, but not those behind its hull of competing phases."]}}